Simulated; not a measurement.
{"formula": "IrSI", "space_group": "Pmmn", "property": "orbital make-up of the electronic states", "method": {"name": "r²SCAN+rVV10, with Löwdin's projections of the states", "program": "our DFT code", "known_error": "In our tests on 61 crystals, our DFT code and VASP agreed within 0.05 eV on a centre and 1 point on a share nine times in ten, but another choice of orbitals often changes a share by 10 to 60% of itself, and typically moves a centre by 0.1 eV, or by 0.3 for an early metal's d and 0.7 for a metal's p."}, "notes": ["Our DFT code projects the states on free atoms' orbitals, made orthogonal by Löwdin's method, and our own script averages over energy, so counts and shares are approximate.", "A shell's centre is the mean energy of the middle 80% of its filled states, over all its element's atoms, and its marks are the means around their 10% and 90% points. Its count includes its share of the bonds, so a formally empty shell has one too.", "Energies are from the valence-band top, and states are counted down to −12 eV, or −17 for S 3p and I 5p. A shell may have gaps between its marks, so its centre is a mean and needn't be a level. Weight in a distant band can pull a mark far out, and the centre too.", "The shares of the highest filled and the lowest empty state are means over any states that are degenerate with them. Those within 0.3 eV can differ, since a flatter band nearby can outweigh that state.", "The rest of the states lies in shells that aren't named, such as most elements' outer s, or in no orbital, as between the atoms. Most metals' empty p shells aren't projected on, so their neighbours' counts and shares take in part of that weight.", "These states are calculated without spin–orbit coupling, which would split I 5p and Ir 5d, and could mix or swap the make-up of the band edges.", "The remaining notes are on the crystal's structure and ground state.", "The ground state's two gaps alone don't show whether spin–orbit coupling has inverted the bands."], "caution": "The crystal's structure or ground state is in some doubt; see the notes after the results.", "values": {"filled_shells": {"Ir 5d": {"electrons_per_atom": 7.7, "centre_eV": -3.49, "lower_mark_eV": -6.6, "upper_mark_eV": -1.4}, "S 3p": {"electrons_per_atom": 4.3, "centre_eV": -5.51, "lower_mark_eV": null, "upper_mark_eV": -1.9}, "I 5p": {"electrons_per_atom": 5.1, "centre_eV": -3.44, "lower_mark_eV": -5.8, "upper_mark_eV": -1.3}}, "shares_within_0.3_eV_of_the_valence_band_top_percent": {"Ir 5d": 42, "I 5p": 39, "S 3p": 17, "the rest": 2}, "shares_within_0.3_eV_of_the_conduction_band_bottom_percent": {"Ir 5d": 60, "S 3p": 14, "I 5p": 11, "the rest": 15}, "shares_of_the_highest_filled_state_percent": {"Ir 5d": 42, "I 5p": 39, "S 3p": 18, "the rest": 2}, "shares_of_the_lowest_empty_state_percent": {"Ir 5d": 68, "I 5p": 12, "S 3p": 2, "the rest": 18}}, "structure": {"origin_choice": 2, "cell": {"a": 3.711, "b": 4.594, "c": 8.751}, "sites": [["Ir", "2a", 0.25, 0.25, 0.1161], ["S", "2b", 0.25, 0.75, 0.0535], ["I", "2b", 0.25, 0.75, 0.662]], "relaxed_in": "r²SCAN+rVV10", "starting_structure": "a calculated one from the Alexandria database"}, "ground_state": {"method": "r²SCAN+rVV10", "program": "our DFT code", "energy_above_hull_meV_per_atom": 73, "magnetic_order": "none"}, "notes_on_the_results": {"notes": ["Part of S 3p lies far down, among the s bands, which pull its lower mark down to −7.9 eV, so that isn't given as a value.", "The remaining notes are on the crystal's structure and ground state.", "In r²SCAN+rVV10, a gap as narrow as this crystal's is often half the real one, or less."]}, "run_times": {"this_property": ["Our DFT code, r²SCAN+rVV10 single point with density of states (6 atoms, 224 k-points, 1,260-point k-mesh for the density of states): 12 s on 16 vCPUs (Intel Xeon)."]}}